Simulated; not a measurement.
{"formula": "CdIn2S4", "space_group": "Fd-3m", "property": "the electronic and static permittivities, Born charges and optical vibrations at Γ", "method": {"name": "the dielectric response, starting from the crystal as relaxed in r²SCAN", "program": "our DFT code", "run_in": "r²SCAN", "as_run": ["Our DFT code calculated the response to a field and the vibrations at Γ by perturbation theory in r²SCAN, for the relaxed crystal. The k-mesh may be coarse for the vibrations. It wasn't refined further, since a small error in their forces would change the static permittivity by under 4%."], "by_quantity": ["birefringence: r²SCAN, of the electrons alone, at long wavelengths; in size", "refractive index: r²SCAN, of the electrons alone, at long wavelengths"], "in_general": "Perturbation theory gives the electronic permittivity and, except in most magnets, the Born charges. Where it can't take the ground state's functional, another stands in. Harmonic vibrations give the ions' part. Against measurements, r²SCAN's electronic permittivity was typically 5% off (HSE06's 2%), at worst 31% high or 66% low, and the top frequency 3%. Across 120 crystals, r²SCAN's static permittivity was typically 4% off below 20, and 21% above. Our DFT code gives the electrons' response and force constants. A repeat uses VASP. Our own scripts take slopes where runs give only forces or Berry phases, impose symmetry and sum rules, find the modes, and apply Gonze and Lee's formulas.", "caveats": ["It is calculated as a normal spinel, with all the Cd on the tetrahedral sites. Real samples can be partly inverted."]}, "notes": ["Our DFT code calculated the response to a field and the vibrations at Γ by perturbation theory in r²SCAN, for the relaxed crystal. The k-mesh may be coarse for the vibrations. It wasn't refined further, since a small error in their forces would change the static permittivity by under 4%."], "values": {"electronic_permittivity": 6.37, "static_permittivity": 12.6, "refractive_index": 2.524, "birefringence": 0, "lowest_optical_vibration_at_Γ_in_cm⁻¹": 54, "highest_vibration_at_Γ_without_the_longitudinal_shift_in_cm⁻¹": 358, "highest_vibration_at_Γ_with_the_longitudinal_shift_in_cm⁻¹": 358}, "structure": {"origin_choice": 2, "cell": {"a": 10.918}, "sites": [["Cd", "8a", 0.125, 0.125, 0.125], ["In", "16d", 0.5, 0.5, 0.5], ["S", "32e", 0.2595, 0.2595, 0.2595]], "relaxed_in": "r²SCAN", "starting_structure": "a measured one from the Crystallography Open Database"}, "notes_on_the_results": {"notes": ["Electronic permittivity ε∞, with the ions held: 6.37. Well below the gap and above the vibrations, the mean gives a refractive index of 2.524.", "Born charges in e, as means over directions: Cd +2.52, In +3.43 (principal values +3.00, +3.00 and +4.31), S −2.35 (principal values −2.78, −2.13 and −2.13).", "Static permittivity, with the ions free and the cell held: 12.6. Of the 6.25 that the ions add to the mean, 4.98 comes from the vibration at 211 cm⁻¹ (kinetic energy 69% S and 31% In) and 0.64 from that at 297 cm⁻¹ (87% S). The lowest vibration that adds 0.1 or more is at 70 cm⁻¹ (46% Cd, 42% In and 13% S), and adds 0.17. The polar vibrations' mean frequency, weighted by what each adds and taken over inverse squares, is 192 cm⁻¹.", "Optical vibrations at Γ, without the longitudinal shift, in cm⁻¹: 54 (×3), 70* (×3), 82 (×2), 92 (×3), 170* (×3), 172 (×3), 186 (×2), 187, 211* (×3), 225 (×3), 238 (×3), 275 (×2), 297* (×3), 301 (×3), 354, 358. Those marked * are infrared-active. The lowest one's kinetic energy is 87% In and 13% S, and the highest one's 100% S. With the field that a long polar wave brings, the polar vibrations reach 330 cm⁻¹ at most, so the highest frequency is still the 358 of one that isn't polar."]}, "run_times": {"this_calculation": ["Our DFT code, r²SCAN DFPT Γ-point phonons, permittivity and Born charges with their ground state (14 atoms, 4×4×4 k-mesh, 8×8×8 k-mesh for the field's response in a reduced basis): 2.9 min on 16 vCPUs (AMD EPYC)."]}}